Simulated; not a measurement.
{"formula": "Ag3TeS4", "space_group": "Pmn2_1", "property": "electric field gradients and quadrupole couplings", "method": {"name": "r²SCAN+rVV10", "program": "dft", "known_error": "In our tests on 74 crystals, 83 quadrupole couplings of various elements lay typically 10% from the measured ones, and within 25% four times in five, though small ones can be far off."}, "notes": ["The gradients are for atoms at rest. Vzz is the tensor's principal value of largest size. A coupling is the size of eQVzz/h, for the isotope's tabulated quadrupole moment Q (Stone, IAEA, INDC(NDS)-0833, 2021). A site's number counts its element's sites in the structure's order.", "Spin–orbit coupling is left out, which can move the gradients at and beside Te. In our tests it moved some heavy elements' by next to nothing, and Bi's in Bi₂Se₃ by over half."], "caution": "Some of these results are doubtful; see the notes after them.", "structure": {"cell": {"a": 8.79, "b": 6.57, "c": 6.486}, "sites": [["Ag", "2a", 0, 0.1211, 0], ["Ag", "4b", 0.2456, 0.3173, 0.496], ["Te", "2a", 0, 0.7879, 0.5306], ["S", "2a", 0, 0.1458, 0.6118], ["S", "2a", 0, 0.7749, 0.1607], ["S", "4b", 0.2284, 0.3087, 0.1098]], "relaxed_in": "r²SCAN+rVV10", "starting_structure": "a calculated one from the Alexandria database"}, "values": {"sites": {"Ag1": {"Vzz_1e21_V_per_m2": -5.45, "asymmetry": 0.59}, "Ag2": {"Vzz_1e21_V_per_m2": 5.97, "asymmetry": 0.56}, "Te": {"Vzz_1e21_V_per_m2": -16.2, "asymmetry": 0.12}, "S1": {"Vzz_1e21_V_per_m2": 18.1, "asymmetry": 0.09, "Vzz_axis": "towards a neighbouring Te", "isotope": "33S", "quadrupole_coupling_size_MHz": 30.3, "highest_NQR_line_MHz": 15.2}, "S2": {"Vzz_1e21_V_per_m2": 19.5, "asymmetry": 0.09, "Vzz_axis": "along c (towards a neighbouring Te)", "isotope": "33S", "quadrupole_coupling_size_MHz": 32.7, "highest_NQR_line_MHz": 16.4}, "S3": {"Vzz_1e21_V_per_m2": 14.0, "asymmetry": 0.09, "Vzz_axis": "towards a neighbouring Te", "isotope": "33S", "quadrupole_coupling_size_MHz": 23.4, "highest_NQR_line_MHz": 11.7}}}, "ground_state": {"method": "r²SCAN+rVV10", "program": "dft", "energy_above_hull_meV_per_atom": 132, "magnetic_order": "none"}, "notes_on_the_results": {"notes": ["By Löwdin's projections, S1's p orbital along the axis of Vzz holds 1.23 electrons, and the two across it 1.75 each on average; S2's p orbital along the axis of Vzz holds 1.22 electrons, and the two across it 1.76 each on average; S3's p orbital along the axis of Vzz holds 1.31 electrons, and the two across it 1.72 each on average. These counts move charge from anions to cations, so they compare only between sites with like neighbours, and to about 0.03 electron. In our tests such counts followed large changes of a gradient, but not always those of about 10%.", "At Ag1, Ag2 and Te, a coarser mesh of k-points may change the gradient by up to a quarter, or by 0.04 × 10²¹ V/m² where it is small."]}, "run_times": {"this_property": ["r²SCAN+rVV10 single point with electric field gradients, 2 runs (16 atoms): 20 s (240 k-points) and 67 s (490 k-points) on 16 vCPUs.", "r²SCAN+rVV10 single point (16 atoms, 240 k-points): 43 s on 16 vCPUs (Intel Xeon).", "Together these used 35 vCPU-minutes."]}}